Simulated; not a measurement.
{"formula": "ThOS", "space_group": "P4/nmm", "property": "relaxed structure and ground state", "method": {"name": "AM05", "program": "VASP 6.6.1", "in_general": "The crystal is relaxed with density functional theory in VASP, a plane-wave PAW code, using AM05, a GGA functional, with spin. DFT starts from a learned potential's guess (PET-MAD or PET-OMat) where that lies near the starting structure, and from the starting structure too where the guess goes far. A few collinear magnetic orders are tried wherever a moment survives, and the relaxation keeps the starting symmetry unless such an order lowers it. All this is at 0 K, for perfectly ordered crystals, without zero-point energy, spin–orbit coupling, a Hubbard U or long-range dispersion forces. VASP gives the energies, forces and stresses, and our own optimiser moves the atoms and the cell, with the stress corrected for the finite cutoff."}, "notes": ["Thorium has no stable isotope, so this crystal is radioactive."], "structure": {"origin_choice": 2, "cell": {"a": 3.939, "c": 6.708}, "sites": [["Th", "2c", 0.25, 0.25, 0.2002], ["O", "2a", 0.75, 0.25, 0], ["S", "2c", 0.25, 0.25, 0.6383]], "relaxed_in": "AM05", "starting_structure": "a measured one from the Crystallography Open Database", "before_relaxation": {"space_group": "P4/nmm", "origin_choice": 2, "cell": {"a": 3.958, "c": 6.747}, "sites": [["Th", "2c", 0.25, 0.25, 0.2008], ["O", "2a", 0.75, 0.25, 0], ["S", "2c", 0.25, 0.25, 0.6383]]}}, "values": {"volume_Å3_per_atom": 17.34, "density_g_per_cm3": 8.94, "band_gap_eV": 0.95, "least_direct_gap_eV": 0.95, "magnetic_order": "none"}, "measured": ["Measured at 100 K: a = 3.958 Å and c = 6.747 Å (Koscielski et al., Inorganic Chemistry, 2012; COD 4329799). The relaxed volume is 1.5% smaller. In the measured cell, the relaxed fractional coordinates put every atom within 0.01 Å of its measured place."], "notes_on_the_results": {"notes": ["Relaxed ThOS: space group P4/nmm, 6 atoms in the primitive cell, 17.34 Å³ per atom, 8.94 g/cm³", "Neighbours: Th has 4 O at 2.38 Å and 5 S (1 at 2.94 and 4 at 2.99 Å) [1 more S at 3.77 Å]. O has 4 Th at 2.38 Å. S has 5 Th (1 at 2.94 and 4 at 2.99 Å). The shortest Th–Th distance is 3.87 Å.", "Elemental O couldn't be calculated in AM05, so there is no formation energy.", "Elemental S couldn't be calculated in AM05, so there is no formation energy.", "Magnetism: no moments survive from a start with parallel spins.", "Band gap (AM05): 0.95 eV, direct, at Γ."]}, "run_times": {"this_calculation": ["VASP, AM05 single point, 3 runs (6 atoms): from 17 s (192 k-points) to 1.7 min (75 k-points, spin-polarised, light settings) on 16 vCPUs, summing to 2.4 min.", "The learned potential PET-OMat, finite-difference Hessian to precondition DFT's relaxation (6 atoms): 11 s on 4 vCPUs (AMD EPYC).", "VASP, AM05 relaxation (6 atoms, 100 k-points, 4 steps): 3.0 min on 16 vCPUs (AMD EPYC).", "VASP, AM05 single point with band energies (6 atoms, 192 k-points, bands at 118 k-points): 35 s on 16 vCPUs (Intel Xeon).", "Together these used 97 vCPU-minutes."]}}